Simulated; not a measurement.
{"formula": "Sr10Al4Si6O", "space_group": "Immm", "property": "electric field gradients and quadrupole couplings", "method": {"name": "r²SCAN", "program": "dft", "known_error": "In our tests on 74 crystals, 83 quadrupole couplings of various elements lay typically 10% from the measured ones, and within 25% four times in five, though small ones can be far off."}, "notes": ["The gradients are for atoms at rest. Vzz is the tensor's principal value of largest size. A coupling is the size of eQVzz/h, for the isotope's tabulated quadrupole moment Q (Stone, IAEA, INDC(NDS)-0833, 2021). A site's number counts its element's sites in the structure's order."], "caution": "Some of these results are doubtful; see the notes after them.", "values": {"sites": {"Sr1": {"Vzz_1e21_V_per_m2": -2.89, "asymmetry": 0.61, "isotope": "87Sr", "quadrupole_coupling_size_MHz": 21.3, "highest_NQR_line_MHz": 3.45}, "Sr2": {"Vzz_1e21_V_per_m2": -13.9, "asymmetry": 0.16, "isotope": "87Sr", "quadrupole_coupling_size_MHz": 103, "highest_NQR_line_MHz": 17.1}, "Sr3": {"Vzz_1e21_V_per_m2": -4.16, "asymmetry": 0.22, "isotope": "87Sr", "quadrupole_coupling_size_MHz": 30.7, "highest_NQR_line_MHz": 5.09}, "Sr4": {"Vzz_1e21_V_per_m2": -1.97, "asymmetry": 0.71, "isotope": "87Sr", "quadrupole_coupling_size_MHz": 14.6, "highest_NQR_line_MHz": 2.32}, "Sr5": {"Vzz_1e21_V_per_m2": 1.25, "asymmetry": 0.75, "isotope": "87Sr", "quadrupole_coupling_size_MHz": 9.25, "highest_NQR_line_MHz": 1.47}, "Al": {"Vzz_1e21_V_per_m2": 2.53, "asymmetry": 0.19, "Vzz_axis": "along a", "isotope": "27Al", "quadrupole_coupling_size_MHz": 8.98, "highest_NQR_line_MHz": 2.67}, "Si1": {"Vzz_1e21_V_per_m2": 0.44, "asymmetry": 0.98}, "Si2": {"Vzz_1e21_V_per_m2": -2.14, "asymmetry": 0.49}, "O": {"Vzz_1e21_V_per_m2": 4.43, "asymmetry": 0.69, "isotope": "17O", "quadrupole_coupling_size_MHz": 2.75, "highest_NQR_line_MHz": 0.764}}}, "structure": {"cell": {"a": 4.827, "b": 13.344, "c": 18.454}, "sites": [["Sr", "2a", 0, 0, 0], ["Sr", "2c", 0.5, 0.5, 0], ["Sr", "4g", 0, 0.3137, 0], ["Sr", "4j", 0.5, 0, 0.3451], ["Sr", "8l", 0, 0.1622, 0.1936], ["Al", "8l", 0, 0.3427, 0.4293], ["Si", "4j", 0.5, 0, 0.1456], ["Si", "8l", 0, 0.179, 0.3687], ["O", "2d", 0.5, 0, 0.5]], "relaxed_in": "r²SCAN", "starting_structure": "a calculated one from the Materials Project"}, "ground_state": {"method": "r²SCAN", "program": "dft", "energy_above_hull_meV_per_atom": 11, "magnetic_order": "none"}, "notes_on_the_results": {"notes": ["By Löwdin's projections, Al's p orbital along the axis of Vzz holds 0.76 electrons, and the two across it 0.74 each on average. These counts move charge from anions to cations, so they compare only between sites with like neighbours, and to about 0.03 electron. In our tests an imbalance of under 0.2 electron followed the gradient poorly.", "At Sr1, Sr2, Sr3, Sr4, Sr5, Si1, Si2 and O, a coarser mesh of k-points may change the gradient by up to a quarter, or by 0.04 × 10²¹ V/m² where it is small.", "Where the asymmetry is near 1, Vzz's sign and axis say little."]}, "run_times": {"this_property": ["r²SCAN single point with electric field gradients, 2 runs (21 atoms): 10 s (160 k-points) and 20 s (375 k-points) on 16 vCPUs (AMD EPYC).", "r²SCAN single point (21 atoms, 160 k-points): 19 s on 16 vCPUs (AMD EPYC).", "Together these used 13 vCPU-minutes."]}}